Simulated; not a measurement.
{"formula": "La2IrAuGa", "space_group": "P2_1/m", "property": "optical response and colour of a metal", "method": {"name": "r²SCAN", "program": "dft", "known_error": "In our tests on 21 metals, its reflectance near 633 nm missed the measured one by 4 percentage points in the median, but by 19 to 28 in copper, TiN and AuAl₂, and in an earlier test by 38 in VN."}, "notes": ["The spectrum is that of independent particles, without local fields or spin–orbit coupling. The free electrons' damping isn't calculated, but taken as 0.1 eV. The transitions between bands are smeared by 0.1 eV, and their lifetimes, which would smooth peaks and dips, are left out.", "A reflectance is a flat surface's at normal incidence, and the colour is that of its mirror reflection in daylight. They and ε are means over polarisations. The film is free-standing and has that mean ε, and the sunlight is AM1.5G. The sphere is far smaller than the wavelength, and a value for a range is a mean over photon energy.", "r²SCAN puts the filled d bands of Au too high, so any transitions from them begin too low, in a true metal by some tenths of an eV. r²SCAN misplaces the f levels of La, so the transitions from or to them are unreliable.", "The lowest plasmon is taken as the first energy at which ε₁ rises through zero with an ε₂ under 2, or under 5 if that zero is sharp. The strongest peak of energy loss can lie far higher. Over 8 eV ε₁ often grazes zero, so the plasmon can be many eV wide, and another zero could have counted. Its energy hasn't been tested against measurement."], "structure": {"cell": {"a": 7.552, "b": 4.412, "c": 7.743, "beta": 109.91}, "sites": [["La", "2e", 0.1284, 0.25, 0.3551], ["La", "2e", 0.2818, 0.25, 0.953], ["Ir", "2e", 0.8718, 0.25, 0.8944], ["Au", "2e", 0.6677, 0.25, 0.3393], ["Ga", "2e", 0.5468, 0.25, 0.6661]], "relaxed_in": "r²SCAN", "starting_structure": "a calculated one from the Alexandria database"}, "values": {"unscreened_plasma_energy_of_free_electrons_eV": 3.03, "least_unscreened_plasma_energy_over_polarisations_eV": 2.57, "polarisation_of_plasmon_and_onset": "in the direction in which the crystal conducts best", "lowest_plasmon_eV": 12.79, "interband_onset_eV": null, "reflectance_percent": {"450 nm": 46, "550 nm": 50, "633 nm": 51, "650 nm": 51}, "permittivity_at_633_nm": {"ε1": 0.59, "ε2": 18}, "interband_ε2": {"0.5 eV": 75, "0.75 eV": 58, "1 eV": 35, "1.25 eV": 24, "1.5 eV": 20, "2 eV": 18, "3 eV": 14, "5 eV": 8.7}, "colour_CIELAB": {"L*": 76, "a*": 0, "b*": 4, "C*": 4}, "sunlight_absorbed_by_an_opaque_piece_percent": 43, "daylight_through_a_10_nm_film_percent": 27, "width_of_hyperbolic_range_eV": 0.0, "absorption_of_a_small_sphere_in_water_um2_per_um3": {"400 to 700 nm": 17, "700 to 1350 nm": 6.2}, "mean_interband_ε2_from_800_to_2500_nm": 40}, "ground_state": {"method": "r²SCAN", "program": "dft", "energy_above_hull_meV_per_atom": 73, "magnetic_order": "none"}, "notes_on_the_results": {"notes": ["The free electrons' plasma energy is 3.03 eV (3.5 along b, 3.0 at 4° from c and 2.6 nearly perpendicular to the bc plane). The plasmon is given for light polarised in the direction in which the crystal conducts best. With the transitions between bands, the lowest plasmon lies at 12.79 eV, where that polarisation's ε₁ rises through zero and ε₂, with the free electrons' part, is 0.74.", "For light polarised in the direction in which the crystal conducts best, the ε₂ of the transitions between bands is already over 1 at 0.3 eV, the lowest energy that is looked at, so no onset is given. A clear window, in which it stays under 1 just above the plasmon, is looked for only where the plasmon lies under 5 eV.", "At 633 nm, by axis, ε is −0.42 + 19i along b, 0.13 + 20i at 6° from a and 2.0 + 16i nearly perpendicular to the ab plane. Depending on the polarisation, the reflectance runs from 48 to 53%, a contrast of 5 points.", "The absorption of a small sphere of it in water has no strong, clear peak between 0.5 and 5 eV, but rises to 59 μm² per μm³ by 5 eV. The sphere's plasmon needs ε₁ near −3.5 and a small ε₂.", "From 1.73 eV to 3.51 eV, ε₁ is negative for one polarisation and positive for another, and that is the widest of several such stretches. But to count as hyperbolic it has to be larger in size than ε₂ in both, and no such range is 0.05 eV wide. Within that stretch it comes nearest at 2.56 eV, where ε is −2.4 + 13i at 51° from a and 2.6 + 13i at 32° from c."]}, "run_times": {"this_property": ["r²SCAN single point with independent-particle optics (10 atoms, 250 k-points, 198 bands, k·p interpolation between the k-points): 83 s on 16 vCPUs (AMD EPYC)."]}}